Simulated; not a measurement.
{"formula": "LuF3", "space_group": "Pm-3m", "property": "Bader charges", "method": {"name": "r²SCAN, with Bader's analysis of the density", "program": "our DFT code", "known_error": "In our tests on over 100 crystals, our DFT code's and VASP's mean charges of an element differed by 0.01 e in the median, and by about 0.3 e at most, in perchlorates, where our DFT code's match a calculation with all the electrons."}, "notes": ["A Bader charge is not an oxidation state: in a salt it's usually smaller, and in an alloy it also counts how the atoms share the space.", "Our own script averages the atoms' charges, and gives any maximum of the density on a bond between two like atoms of a non-metal or metalloid to those atoms.", "The remaining notes are on the crystal's structure and ground state.", "r²SCAN puts Lu's filled 4f levels above fluorine's 2p band, so a fluoride's gap can be too narrow in r²SCAN. In our tests two Lu fluorides' gaps lay 1.2 to 1.3 eV under those with Y in place of Lu, against 0.2 to 0.3 in HSE06.", "The gap of a halide in r²SCAN is typically 25 to 35% too narrow, by our tests."], "caution": "The crystal's structure or ground state is in some doubt; see the notes after the results.", "structure": {"cell": {"a": 4.265}, "sites": [["Lu", "1a", 0, 0, 0], ["F", "3d", 0.5, 0, 0]], "relaxed_in": "r²SCAN", "starting_structure": "a calculated one from the Alexandria database"}, "values": {"mean_charges_e": {"Lu": 2.39, "F": -0.8}, "mean_basin_volumes_Å3": {"Lu": 12.0, "F": 17.9}}, "ground_state": {"method": "r²SCAN", "program": "our DFT code", "energy_above_hull_meV_per_atom": 79, "magnetic_order": "none"}, "notes_on_the_results": {"notes": ["The basins leave out 15% of the cell, where the density is under 0.001 electrons per bohr³.", "The remaining notes are on the crystal's structure and ground state.", "The crystal lies 79 meV per atom above another structure of this formula, one built by analogy with a form of ErF₃, in space group Pnma."]}, "run_times": {"this_property": ["Our DFT code, r²SCAN single point with Bader charges (4 atoms, 500 k-points): 4 s on 4 vCPUs (Intel Xeon)."]}}